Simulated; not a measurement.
{"formula": "BaSeO4", "space_group": "Pnma", "property": "Seebeck coefficient against doping and temperature", "of": {"carriers": "holes"}, "method": {"name": "Boltzmann equation at a constant relaxation time, on HSE06's bands with spin–orbit coupling, as our own script fitted them to its levels and r²SCAN's", "program": "The DFT code and BoltzTraP2 26.3.1", "known_error": "In our only tests with gaps over 1 eV in r²SCAN, on three oxides and TiCoSb, whose gaps reach 2.2 eV, it fell short of all 14 measured coefficients, typically by a third. Our checks add no k-points between the lines that a note describes, so a value can occasionally be off by several times what they show, above all where many bands cross near an edge, as in a supercell."}, "notes": ["Each mass is that of one parabolic band with as many holes and the same conductivity or Seebeck coefficient.", "The values without an axis are for grains of all orientations side by side.", "While one sign of carrier conducts, the coefficient depends on how the relaxation time changes with energy, and not on its length. The second set of values has scattering in proportion to the density of states, which in doped crystals missed measurements by more, nearly always falling short, and sometimes had the wrong sign.", "Doping only moves the Fermi level in the static crystal's bands, which is crude at 10²¹ per cm³. Phonon drag and polarons are left out, and whether the crystal can be so doped or so heated isn't calculated.", "The remaining notes are on the crystal's structure and ground state.", "The gap in r²SCAN is typically 20 to 30% too narrow, by our tests."], "caution": "Some of these results are doubtful; see the notes after them.", "values": {"net_doping_per_cm3": [1e+18, 1e+19, 1e+20, 1e+21], "seebeck_coefficient_microvolt_per_K": {"300 K": [740, 542, 345, 162], "600 K": [830, 631, 433, 238], "900 K": [876, 677, 479, 282]}, "seebeck_coefficient_with_scattering_by_density_of_states_microvolt_per_K": {"300 K": [674, 476, 279, 95], "600 K": [774, 576, 378, 185], "900 K": [833, 635, 437, 242]}, "seebeck_coefficient_by_axis_microvolt_per_K": {"a": {"300 K": [787, 588, 392, 211], "600 K": [861, 662, 464, 267], "900 K": [893, 695, 496, 298]}, "b": {"300 K": [741, 542, 345, 156], "600 K": [819, 620, 422, 226], "900 K": [865, 666, 468, 271]}, "c": {"300 K": [721, 523, 327, 150], "600 K": [834, 635, 438, 246], "900 K": [885, 687, 489, 293]}}, "conductivity_over_relaxation_time_1e18_per_ohm_m_s": {"300 K": [0.0051, 0.051, 0.5, 4.2], "600 K": [0.0027, 0.027, 0.27, 2.5], "900 K": [0.0019, 0.019, 0.19, 1.8]}, "conductivity_over_relaxation_time_by_axis_1e18_per_ohm_m_s": {"a": {"300 K": [0.0017, 0.017, 0.17, 1.6], "600 K": [0.0013, 0.013, 0.13, 1.2], "900 K": [0.001, 0.01, 0.099, 0.97]}, "b": {"300 K": [0.0091, 0.091, 0.89, 7.6], "600 K": [0.0046, 0.046, 0.46, 4.2], "900 K": [0.003, 0.03, 0.3, 2.8]}, "c": {"300 K": [0.0045, 0.045, 0.43, 3.3], "600 K": [0.0022, 0.022, 0.22, 2.0], "900 K": [0.0016, 0.016, 0.16, 1.5]}}, "fermi_level_below_the_valence_band_top_eV": {"300 K": [-0.17, -0.11, -0.05, 0.02], "600 K": [-0.4, -0.28, -0.16, -0.04], "900 K": [-0.66, -0.48, -0.3, -0.11]}, "conductivity_mass_in_electron_masses": {"300 K": [5.5, 5.5, 5.7, 6.8], "600 K": [10, 10, 10, 11], "900 K": [15, 15, 15, 16]}, "seebeck_mass_in_electron_masses": {"300 K": [6.8, 6.8, 6.8, 6.8], "600 K": [6.7, 6.7, 6.7, 6.7], "900 K": [6.4, 6.4, 6.4, 6.3]}, "highest_power_factor_over_relaxation_time_1e10_W_per_m_K2_s": {"300 K": 11, "600 K": 14, "900 K": 14}, "doping_at_that_power_factor_per_cm3": {"300 K": 9e+20, "600 K": 1e+21, "900 K": 1e+21}, "seebeck_coefficient_at_that_power_factor_microvolt_per_K": {"300 K": 173, "600 K": 238, "900 K": 282}, "gap_of_these_bands_eV": 6.16}, "structure": {"cell": {"a": 9.043, "b": 5.694, "c": 7.383}, "sites": [["Ba", "4c", 0.1819, 0.25, 0.1583], ["Se", "4c", 0.0649, 0.25, 0.6847], ["O", "4c", 0.2022, 0.25, 0.5388], ["O", "4c", 0.4018, 0.25, 0.911], ["O", "8d", 0.0808, 0.0158, 0.8157]], "relaxed_in": "r²SCAN", "starting_structure": "a measured one from the Crystallography Open Database"}, "ground_state": {"method": "r²SCAN", "program": "dft", "energy_above_hull_meV_per_atom": 0, "magnetic_order": "none"}, "notes_on_the_results": {"notes": ["The holes are so heavy that they may hop rather than move in bands, which the calculation assumes.", "The bands are r²SCAN's, corrected by a fit to HSE06's own levels at 36 k-points. Near the edges the fit misses a point that is left out of it by about 2 meV, on average.", "The bands have a gap of 6.16 eV, against a gap of 4.88 eV in r²SCAN with spin–orbit coupling.", "Within 0.3 eV of their top, the valence bands have maxima at a point near k = (0.04, 0, 0.31) (2 valleys), at the zone-boundary point k = (0.5, 0, 0.5) (one valley, 0.02 eV lower), at the zone-boundary point k = (0, 0.5, 0.5) (one valley, shared by 2 bands, 0.06 eV lower), at the zone-boundary point k = (0.5, 0, 0) (one valley, shared by 2 bands, 0.09 eV lower) and further off at other points. Here k is in the reciprocal axes of the conventional cell. Valleys with a barrier of under 15 meV between them count as one. Where two bands cross, the interpolation can make the crossing look like a valley.", "The sums count the calculated bands' states within 1.2 eV of the band edges, with BoltzTraP2's limit on the Fermi function's argument (fd._FD_XMAX) set to 60. For the second set, our script finds the mean squared velocity at each energy in bins of 0.005 meV, on up to eight randomly shifted k-meshes.", "BoltzTraP2 interpolated the bands from 423 k-points that symmetry leaves distinct, and misses further points near the edges by about 1 meV. The crystal's lattice planes lie up to 9.0 Å apart, so each k-point near a band edge was put on a line of 16 across the zone, at right angles to those planes. As a check, the sums were repeated with lines of half as many, and with a Fourier series that is smoother from one line to the next, each time with other random shifts. That changes the given tables of Seebeck coefficients and conductivities by 4% or less, with a coefficient's size taken as at least 86 μV/K and at most 500.", "The highest power factor is sought among the dopings of 10¹⁷ to 10²¹ per cm³ that give the coefficient the carriers' own sign, and leave the Fermi level within 0.5 eV of the gap. At 600 and 900 K it is still rising at one of those limits."]}, "run_times": {"this_property": ["r²SCAN+SOC single point with band energies, 5 runs (24 atoms, 24 k-points): from 15 s (bands at 6 k-points) to 81 s (bands at 68 k-points) on 16 vCPUs (AMD EPYC), summing to 2.9 min.", "Gaussian-process model of a hybrid's correction to the bands, 3 runs: 1 to 2 s each on 4 vCPUs (AMD EPYC), summing to 5 s.", "HSE06+SOC single point with band energies, 4 runs (24 atoms, 12 k-points, light settings): from 73 s (bands at 6 k-points) to 86 s (bands at 9 k-points) on 32 vCPUs (AMD EPYC), summing to 5.1 min.", "r²SCAN+SOC single point with band energies, 5 runs (24 atoms, 24 k-points): from 76 s to 4.5 min (both of those: bands at 68 k-points) on 16 vCPUs (Intel Xeon), summing to 13 min.", "BoltzTraP2, band interpolation and Boltzmann transport, 3 runs (24 atoms, 23 bands): from 20 s (228 irreducible k-points) to 26 s (423 irreducible k-points) on 4 vCPUs (AMD EPYC), summing to 67 s.", "BoltzTraP2, band interpolation and search for valleys (24 atoms, 23 bands, 86 irreducible k-points): 3 s on 4 vCPUs (AMD EPYC).", "Together these used 7.0 vCPU-hours."]}}